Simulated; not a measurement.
{"formula": "C8H10N14O4", "space_group": "P-1", "property": "effective masses", "method": {"name": "r²SCAN+rVV10 without spin–orbit coupling or phonons, as the bare bands' conductivity masses, averaged over each edge's carriers at 300 K", "program": "The DFT code and BoltzTraP2 26.3.1", "known_error": "We have no test on crystals of molecules or on bands as narrow as its electrons', whose masses depend strongly on the functional, and whose real carriers often hop as small polarons."}, "notes": ["A carrier's mass is the harmonic mean over directions.", "The distance to the next band is the least at one k-point, among the states within 0.1 eV of the edge.", "Values are capped at 50 mₑ. A heavier mass is only rough, and the interpolation's noise can make it far too light.", "Coordinates of k are in the reciprocal axes of the conventional cell.", "The remaining notes are on the crystal's structure and ground state.", "In a crystal of molecules, the gap in r²SCAN+rVV10 was typically 35 to 45% narrower than by G₀W₀ in our tests."], "structure": {"cell": {"a": 5.385, "b": 6.508, "c": 10.47, "alpha": 83.05, "beta": 77.88, "gamma": 72.41}, "sites": [["C", "2i", 0.0295, 0.2342, 0.0168], ["C", "2i", 0.0418, 0.9385, 0.5548], ["C", "2i", 0.3099, 0.8347, 0.5096], ["C", "2i", 0.3973, 0.2902, 0.9108], ["H", "2i", 0.0337, 0.5186, 0.2328], ["H", "2i", 0.1716, 0.7787, 0.9615], ["H", "2i", 0.1763, 0.1008, 0.2463], ["H", "2i", 0.1973, 0.2678, 0.7068], ["H", "2i", 0.456, 0.6725, 0.1684], ["O", "2i", 0.2776, 0.3877, 0.4747], ["O", "2i", 0.4092, 0.6563, 0.6983], ["N", "2i", 0.0442, 0.3188, 0.7824], ["N", "2i", 0.1541, 0.284, 0.8961], ["N", "2i", 0.1676, 0.0291, 0.345], ["N", "2i", 0.1879, 0.212, 0.1005], ["N", "2i", 0.3819, 0.8917, 0.3833], ["N", "2i", 0.4223, 0.2454, 0.0334], ["N", "2i", 0.4934, 0.6917, 0.5813]], "relaxed_in": "r²SCAN+rVV10", "starting_structure": "a measured one from the Crystallography Open Database"}, "values": {"electron_mass_mₑ": 3.9, "electron_masses_by_direction_mₑ": {"along a": 1.3, "at 3° from the normal to the ac plane": "over 50", "normal to the ab plane": "over 50"}, "electron_density_of_states_mass_mₑ": 8.7, "effective_density_of_conduction_states_at_300_K_per_cm3": 6.5e+20, "conduction_bottom_at": "zone-boundary point k = (0.5, 0, 0)", "distance_to_the_next_conduction_band_eV": 0.62, "hole_mass_mₑ": 2.1, "hole_masses_by_direction_mₑ": {"at 19° from the normal to the bc plane": 1.1, "at 26° from [011]": 2.6, "at 9° from [11−1]": 7.5}, "hole_density_of_states_mass_mₑ": 2.4, "effective_density_of_valence_states_at_300_K_per_cm3": 9.3e+19, "valence_top_at": "zone-boundary point k = (0, 0.5, 0.5)", "distance_to_the_next_valence_band_eV": 0.11}, "ground_state": {"method": "r²SCAN+rVV10", "program": "dft", "energy_above_hull_meV_per_atom": 472, "magnetic_order": "none"}, "notes_on_the_results": {"notes": ["Electrons, whose edge lies at the zone-boundary point k = (0.5, 0, 0): 1.32 mₑ along a, 100 at 3° from the normal to the ac plane and 1100 normal to the ab plane, with a harmonic mean of 3.90. Their density-of-states mass, with all bands and valleys, is 8.73 mₑ. At the edge's own wavevector, the next band lies 0.75 eV higher. Among the states within 0.1 eV of the edge, that vertical distance falls to about 0.62 eV."]}, "run_times": {"this_property": ["r²SCAN+rVV10 single point with band energies, 5 runs (36 atoms, 32 k-points): from 9 s (bands at 265 k-points) to 23 s (bands at 320 k-points) on 16 vCPUs (AMD EPYC), summing to 82 s.", "BoltzTraP2, band interpolation and Boltzmann transport (36 atoms, 5 bands, 604 irreducible k-points): 6 s on 4 vCPUs (Intel Xeon).", "Together these used 22 vCPU-minutes."]}}